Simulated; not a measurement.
{"formula": "Sc2Fe3Ge", "space_group": "P6_3/mmc", "property": "magnetocrystalline anisotropy and orbital moments", "method": {"name": "r²SCAN with spin–orbit coupling, in the projected form, by second variation, summed by tetrahedra, without the spins' canting", "program": "dft", "known_error": "On 20 ferromagnetic metals in our tests, given their measured structures and orders, it had the measured easy direction for 16 and the anisotropy constant within a factor of two for 10, but another order can reverse its sign. r²SCAN has no unique form for spins that can tilt. On 60 random magnets with small cells, in the DFT code but with smearing, older PAW data and coarser k-meshes, the spin–orbit part in its multicollinear form, which we trust less, differed from the projected form's by a median of 21%, and had the other sign for 6."}, "notes": ["The anisotropy is for 0 K, and includes the dipolar energy. We haven't tested the orbital moments against measurements.", "The remaining notes are on the crystal's structure and ground state.", "r²SCAN puts the magnetic metals Cr, Fe and Co too low in energy beside many of their compounds, so one that has been made can seem unstable, most of all where that element is among its competing phases.", "r²SCAN can give a metal moments that are too large, or that the real one lacks, and can choose the wrong order."], "values": {"anisotropy_constant_MJ_per_m3": 0.23, "anisotropy_energy_meV_per_magnetic_atom": 0.042, "easy_axis": "c", "direction_is_clear_of_the_k_point_error": true, "orbital_moments_μB": {"spins along c": {"Sc": -0.004, "Fe": 0.049}, "spins along a": {"Sc": -0.001, "Fe": 0.045}}}, "structure": {"cell": {"a": 5.028, "c": 8.197}, "sites": [["Sc", "4f", "1/3", "2/3", 0.0618], ["Fe", "6h", 0.8273, 0.6546, 0.25], ["Ge", "2a", 0, 0, 0]], "relaxed_in": "r²SCAN", "starting_structure": "a calculated one from the Open Quantum Materials Database"}, "ground_state": {"method": "r²SCAN", "program": "dft", "energy_above_hull_meV_per_atom": 44, "magnetic_order": "antiferromagnetic"}, "notes_on_the_results": {"notes": ["In the calculated order, spins are parallel out to 2.60 Å, and opposed in half of the Fe–Fe pairs at 4.36 Å and in all at 4.99 Å. The real crystal's pattern can be another.", "Spin–orbit coupling is added to the collinear state by second variation. In r²SCAN the spin moments within atomic spheres are Sc ±0.20, Fe ±2.47 μB.", "The easy axis is c. Spins at right angles to it, along a, cost 0.042 meV per magnetic atom more, so K = 0.225 MJ/m³, to within about 0.025 from the k-points and how they are summed.", "In meV per magnetic atom, the energy along a less that along c is made of +0.135 from spin–orbit coupling in second variation with smearing, −0.004 from removing the smearing and −0.089 from the dipolar fields between the atoms (without a sample's shape). Half the change in each element's spin–orbit energy is Sc +0.004, Fe +0.157, Ge −0.028. That splits what two elements cause together equally between them, and would add up to the first part if second order were exact.", "Orbital moments are means over a site's atoms, projected on orthogonalised (Löwdin) atomic orbitals, in second variation, and positive where parallel to the atom's spin.", "The dipolar part is summed over the spin density of the run without spin–orbit coupling. It leaves out each atom's field on itself, taking an atom to be all the points that lie nearest to it. With touching spheres as the atoms, it would be −0.087 meV per magnetic atom, in place of −0.089.", "In its projected form, r²SCAN sees the spin density only along the direction that is being tested, so a tilt of the spins away from that direction has no exchange field. Symmetry lets the spins cant when they lie along some of these directions. The projected form leaves out the energy of that canting, which can exceed the whole anisotropy, and reverse its sign.", "The finest k-mesh has 2,560 points. The directions' energies are summed on it by tetrahedra, which have no smearing but converge more slowly with the k-mesh. The density, the spin and orbital moments and the elements' shares have a Gaussian smearing of 0.1 eV. The PAW data and the cutoff, of 561 eV, are the defaults of the DFT code."]}, "run_times": {"this_property": ["r²SCAN single point (12 atoms, 320 k-points, spin-polarised): 36 s on 4 vCPUs (Intel Xeon).", "NumPy and SciPy, dipolar sum over the spin density: 8 s on 4 vCPUs (Intel Xeon).", "r²SCAN single point with force-theorem magnetic anisotropy, continued from the converged state (12 atoms, 320 k-points, 2,560-point k-mesh for the non-self-consistent bands, spin-polarised): 6.3 min on 4 vCPUs (Intel Xeon).", "Together these used 28 vCPU-minutes."]}}